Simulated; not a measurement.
{"formula": "NaGaH3BP2O10", "space_group": "C2/c", "property": "band gap", "method": {"name": "HSE06, without phonons or spin–orbit coupling, but for the values that name the coupling", "program": "dft"}, "notes": ["HSE06's band edges were sought on its k-mesh, at points where the ground state's bands lie at or near their edges, and where its own levels pointed to a narrower gap. So a place that symmetry doesn't fix is usually taken from those bands, and is only rough.", "Coordinates of k are in the reciprocal axes of the conventional cell."], "caution": "The crystal's structure or ground state is in some doubt; see the notes after the results.", "structure": {"cell": {"a": 10.395, "b": 8.114, "c": 9.074, "beta": 116.5}, "sites": [["Na", "4e", 0, 0.1351, 0.25], ["Ga", "4c", 0.25, 0.25, 0], ["H", "4d", 0.25, 0.25, 0.5], ["H", "8f", -0.0099, 0.3181, 0.9272], ["B", "4e", 0, 0.5298, 0.25], ["P", "8f", 0.2224, 0.0666, 0.6778], ["O", "8f", 0.0621, 0.3703, 0.9013], ["O", "8f", 0.1108, 0.4205, 0.2484], ["O", "8f", 0.1619, 0.1995, 0.5413], ["O", "8f", 0.1719, 0.1064, 0.11], ["O", "8f", 0.1743, 0.0983, 0.8105]], "relaxed_in": "r²SCAN", "starting_structure": "a measured one from the Crystallography Open Database"}, "values": {"band_gap_eV": 7.31, "gap_type": "indirect, but nearly direct", "valence_top_at": "near k = (0.87, 0, −0.29)", "conduction_bottom_at": "Γ", "least_direct_gap_eV": 7.32, "least_direct_gap_at": "Γ", "band_gap_with_spin_orbit_eV": 7.31}, "ground_state": {"method": "r²SCAN", "program": "dft", "energy_above_hull_meV_per_atom": 0, "band_gap_eV": 6.07, "magnetic_order": "none"}, "notes_on_the_results": {"notes": ["Spin–orbit coupling doesn't change the gap in r²SCAN on this structure, and so is taken not to change HSE06's.", "The remaining notes are on the crystal's structure and ground state.", "Learned potentials relaxed some other structures of this formula and put them higher, and DFT didn't calculate them, so one may still be lower."], "on_the_method": {"known_error": "In our tests on 19 crystals other than halides to which it gave over 6 eV, HSE06 missed the measured gap, mostly an edge of absorption, by 0.65 eV on average, and was usually too narrow."}}, "run_times": {"this_property": ["HSE06 single point with band energies (36 atoms, 16 k-points, bands at 4 k-points): 25 s on 16 vCPUs (AMD EPYC).", "r²SCAN+SOC single point with band energies (36 atoms, 32 k-points, with a search for the band edges over many further k-points): 98 s on 16 vCPUs (Intel Xeon).", "Together these used 33 vCPU-minutes.", "Of these, the runs added for a study of the band edges with spin–orbit coupling (methods run: r²SCAN+SOC) used 26 vCPU-minutes.", "A calculation may also rest on runs that weren't added for it."]}}